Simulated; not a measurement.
{"formula": "C26H20N2O4S4", "space_group": "P-1", "property": "orbital make-up of the electronic states", "method": {"name": "r²SCAN+rVV10, with Löwdin's projections of the states", "program": "our DFT code", "known_error": "In our tests on 61 crystals, our DFT code and VASP agreed within 0.05 eV on a centre and 1 point on a share nine times in ten, but another choice of orbitals often changes a share by 10 to 60% of itself, and typically moves a centre by 0.1 eV, or by 0.3 for an early metal's d and 0.7 for a metal's p."}, "notes": ["Our DFT code projects the states on free atoms' orbitals, made orthogonal by Löwdin's method, and our own script averages over energy, so counts and shares are approximate.", "A shell's centre is the mean energy of the middle 80% of its filled states, over all its element's atoms, and its marks are the means around their 10% and 90% points. Its count includes its share of the bonds, so a formally empty shell has one too.", "Energies are from the valence-band top, and states are counted down to −12 eV. A shell may have gaps between its marks, so its centre is a mean and needn't be a level. Weight in a distant band can pull a mark far out, and the centre too.", "The shares of the highest filled and the lowest empty state are means over any states that are degenerate with them. Those within 0.3 eV can differ, since a flatter band nearby can outweigh that state.", "The rest of the states lies in shells that aren't named, such as most elements' outer s, or in no orbital, as between the atoms."], "caution": "Some of these results are doubtful; see the notes after them.", "structure": {"cell": {"a": 4.848, "b": 5.418, "c": 22.508, "alpha": 83.82, "beta": 91.99, "gamma": 81.71}, "sites": [["C", "2i", -0.0661, 0.225, 0.2286], ["C", "2i", 0.0105, 0.2833, 0.5734], ["C", "2i", 0.0587, 0.471, 0.5299], ["C", "2i", 0.1148, 0.6925, 0.9305], ["C", "2i", 0.1649, 0.2786, 0.6274], ["C", "2i", 0.0707, 0.5811, 0.1783], ["C", "2i", 0.2758, 0.6362, 0.8752], ["C", "2i", 0.1419, 0.3137, 0.2662], ["C", "2i", 0.2935, 0.8086, 0.9736], ["C", "2i", 0.2248, 0.5259, 0.2377], ["C", "2i", 0.3344, 0.4642, 0.6261], ["C", "2i", 0.5181, 0.5126, 0.6732], ["C", "2i", 0.4186, 0.6285, 0.2711], ["H", "2i", 0.0756, 0.177, 0.0834], ["H", "2i", -0.0527, 0.481, 0.0485], ["H", "2i", 0.1347, 0.8459, 0.434], ["H", "2i", 0.1523, 0.1494, 0.6671], ["H", "2i", 0.2001, 0.8217, 1.0168], ["H", "2i", 0.4289, 0.4662, 0.8853], ["H", "2i", 0.3868, 0.7921, 0.8605], ["H", "2i", 0.5016, 0.699, 0.9817], ["H", "2i", 0.3194, 0.9977, 0.9546], ["H", "2i", 0.4886, 0.2064, 0.7432], ["O", "2i", 0.194, 0.9511, 0.7616], ["O", "2i", 0.081, 0.7494, 0.1388], ["N", "2i", 0.097, 0.6074, 0.824], ["S", "2i", 0.2997, 0.6435, 0.5571], ["S", "2i", 0.3008, 0.2312, 0.3352]], "relaxed_in": "r²SCAN+rVV10", "starting_structure": "a measured one from the Crystallography Open Database"}, "values": {"filled_shells": {"C 2p": {"electrons_per_atom": 2.6, "centre_eV": -5.59, "lower_mark_eV": -9.7, "upper_mark_eV": -2.1}, "H 1s": {"electrons_per_atom": 0.7, "centre_eV": -5.77, "lower_mark_eV": -10.1, "upper_mark_eV": -3.0}, "O 2p": {"electrons_per_atom": 4.6, "centre_eV": -4.3, "lower_mark_eV": -7.5, "upper_mark_eV": -1.7}, "N 2p": {"electrons_per_atom": 3.0, "centre_eV": -5.32, "lower_mark_eV": -10.1, "upper_mark_eV": -1.5}, "S 3p": {"electrons_per_atom": 3.7, "centre_eV": -4.39, "lower_mark_eV": -8.2, "upper_mark_eV": -1.8}}, "shares_within_0.3_eV_of_the_valence_band_top_percent": {"C 2p": 87, "S 3p": 5, "N 2p": 5, "O 2p": 2, "the rest": 2}, "shares_within_0.3_eV_of_the_conduction_band_bottom_percent": {"C 2p": 61, "S 3p": 19, "O 2p": 16, "N 2p": 1, "the rest": 3}, "shares_of_the_highest_filled_state_percent": {"C 2p": 86, "S 3p": 7, "N 2p": 4, "O 2p": 1, "the rest": 2}, "shares_of_the_lowest_empty_state_percent": {"C 2p": 62, "S 3p": 17, "O 2p": 17, "N 2p": 1, "the rest": 3}}, "ground_state": {"method": "r²SCAN+rVV10", "program": "our DFT code", "energy_above_hull_meV_per_atom": 207, "magnetic_order": "none"}, "notes_on_the_results": {"notes": ["What a shell has below the lowest energy that is counted, as in the 2s bands of N, O and F, is left out, so its count can be short. That limit may run through a band here, so the marks and centres of H 1s and N 2p may depend on it.", "The remaining notes are on the crystal's structure and ground state.", "The crystal's relaxation moved far from the starting structure.", "Its volume ends 10% smaller and its cell's a ends 8% shorter than in the measured structure from which it began. The calculation leaves out thermal and zero-point expansion.", "In our tests on crystals of molecules, so narrow a gap in r²SCAN+rVV10 was typically 25 to 40% narrower than HSE06's, which may itself be too narrow."]}, "run_times": {"this_property": ["Our DFT code, r²SCAN+rVV10 single point with density of states (56 atoms, 90 k-points, 396-point k-mesh for the density of states): 2.5 min on 16 vCPUs (AMD EPYC)."]}}